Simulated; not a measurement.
{"material": "amorphous SiO₂/largely crystalline HfO₂ with an oxide layer of 75% Pb and 25% Sr", "family": "dipole layers between amorphous silica and largely crystalline hafnia", "design": {"dopant": "Pb", "codopant": "Sr", "share": 25}, "added_cations_1e14_per_cm2": {"Pb": 5.44, "Sr": 1.81}, "method": "Learned potentials made this structure. NEP89 quenched the two films, and PET-MAD relaxed them, and then, with every mass set to 25 u, melted the middle of the stack at 5000 K, held it at 3200 K for 4.5 ps, cooled it to 1400 K in 9 ps and then to 100 K, and relaxed it. r²SCAN at 500 eV (PAW, Γ point, dipole correction) then relaxed it for up to 12 steps, towards 0.12 eV/Å. Atoms tagged 0 stayed where the potentials put them, and those tagged 2 moved as one body. The undoped stacks' and crystalline oxides' values were calculated beforehand in the DFT code, with the same PAW files. A threshold shift is the vacuum step of a blank, which is the same stack with a layer of HfO₂, less this stack's.", "check_against_measurements": "This method missed its check: for six elements, differences between mean shifts were 0.32 V off, where 0.25 was allowed and predicting no change gives 0.44. That supports a large change's direction, and not its size. The other quantities are unchecked. No measured shift was compared for Pb. Measured with Sr alone, in other stacks: the most negative of five caps of unknown dose (Kirsch et al., Applied Physics Letters, 2008), whose shifts were 0.25 to 0.6 V in size (Sivasubramani et al., VLSI Symposium 2007).", "limits": "There is no silicon channel, gate metal or fixed charge, and the layer was put at the interface by hand. The potentials have no explicit long-range electrostatics. PET-MAD's energies favour large dipoles more than r²SCAN's do, so it probably exaggerates differences between layers. The slab's free faces can set its gap. The melt's height is fixed by an assumed volume for each oxide, which the added thickness mostly repeats.", "note": "This is one small glass. Its step scatters from glass to glass by 0.6 to 1.2 V, depending on the layer, so only the mean of many is a prediction. A state's shares are as the DFT code divides it among the atoms, and another division would give other shares.", "zero_of_the_shifts": "The blank only adds HfO₂ to HfO₂, which should shift nothing, yet its vacuum step lies 0.26 ± 0.05 V from that of the stack with no layer, for an unknown cause. So the zero of these shifts is unsure by about that much, and those from the blank were mostly more negative than the measured ones.", "threshold_shift_of_all_cells_V": {"mean": -1.01, "standard_error": 0.082, "cells": 128, "mean_from_the_stack_with_no_layer": -0.745}, "r2SCAN": {"vacuum_step_hafnia_less_silica_eV": -0.643, "slab_gap_eV": 3.066, "highest_filled_state_shares": {"O": 0.94, "Si": 0.04, "Hf": 0.0, "Pb": 0.0, "Sr": 0.01}, "lowest_empty_state_shares": {"O": 0.37, "Si": 0.02, "Hf": 0.0, "Pb": 0.6, "Sr": 0.01}, "threshold_shift_V": -0.775, "largest_force_left_eV_per_angstrom": 0.088, "dopants": {"Pb": {"effective_coordination_number": 3.28, "oxygen_bond_angstrom": 2.364, "share_of_its_oxygens_on_Si": 0.74, "share_of_its_oxygens_on_Hf": 0.37}, "Sr": {"effective_coordination_number": 4.48, "oxygen_bond_angstrom": 2.519, "share_of_its_oxygens_on_Si": 0.73, "share_of_its_oxygens_on_Hf": 0.36}}, "Si_O_Si_bridges": 39, "oxygens_on_one_Si": 18, "O_O_bonds": 0}, "structure_from_the_learned_potentials": {"cell_angstrom": [10.5, 10.5, 30.0], "elements": "O O O O O O Si O O O O O Si Si O O Si O O Si O O Si Si O O O Si O Si Si O O O O O Si O O O Si O O Si Si Si O Si Si Si Si Si O O Si Si O O O O O Si O O Si O O O O O O O Hf O Hf Hf O Hf Hf Hf O Hf O O O O O O O Hf Hf O Hf Hf O O O O Hf O O O Hf O O O O Hf O O O O O Hf O O O Hf Hf Hf O Hf O O O Hf Hf O O O O O O O O O O Hf Hf O O O Hf O O O Pb Pb O Pb Sr Pb O O Sr O O Pb O Pb", "tags": "1101110100001111010000111111010101100110101000101111100111111001100000012111212122221221212121112122112121121112211121111222212211221222212111221111111111111111", "positions_angstrom": [[8.716, 3.586, 11.658], [1.784, 0.659, 12.452], [5.738, 10.232, 6.5], [4.097, 3.416, 16.006], [3.624, 4.928, 10.237], [4.565, 1.569, 10.524], [6.43, 6.566, 7.728], [9.966, 6.541, 11.728], [1.25, 0.537, 7.613], [0.655, 1.933, 5.493], [3.642, 8.702, 6.938], [6.142, 5.999, 9.25], [5.017, 1.797, 12.033], [4.666, 6.168, 10.085], [10.057, 1.381, 9.305], [5.459, 0.38, 12.648], [0.728, 7.141, 8.129], [2.194, 1.825, 9.683], [9.621, 7.134, 5.582], [8.644, 1.46, 8.467], [10.139, 5.967, 7.886], [3.02, 0.403, 5.82], [3.84, 4.589, 17.048], [8.283, 9.72, 11.562], [3.44, 9.196, 13.102], [8.222, 0.857, 11.467], [7.148, 8.793, 11.015], [0.14, 8.892, 17.3], [0.461, 9.756, 5.387], [4.866, 9.707, 13.574], [0.999, 1.764, 8.65], [7.228, 9.587, 15.538], [2.16, 6.698, 7.477], [0.875, 7.39, 9.712], [6.347, 2.719, 11.901], [4.944, 6.432, 7.014], [1.363, 0.512, 5.996], [7.735, 2.414, 9.459], [8.387, 9.504, 13.228], [7.773, 0.113, 8.241], [3.425, 0.751, 9.779], [8.379, 9.39, 6.071], [5.894, 8.468, 13.65], [7.14, 9.61, 7.128], [4.124, 10.233, 6.877], [3.674, 7.267, 7.649], [3.785, 2.443, 12.916], [10.28, 2.947, 6.477], [0.155, 7.868, 11.104], [7.423, 8.629, 14.209], [2.33, 9.694, 12.038], [7.793, 2.388, 11.114], [0.303, 1.821, 18.993], [0.056, 8.493, 7.534], [9.87, 8.713, 6.081], [2.057, 2.153, 13.094], [9.706, 9.17, 10.922], [1.342, 8.427, 12.068], [4.052, 4.099, 18.62], [7.963, 7.133, 14.314], [6.833, 1.638, 15.375], [9.252, 5.818, 6.53], [8.962, 2.128, 7.015], [5.08, 6.458, 11.611], [6.103, 0.292, 15.887], [9.746, 4.379, 5.886], [3.961, 7.389, 9.244], [6.796, 8.162, 7.791], [7.65, 5.815, 6.936], [4.055, 0.388, 8.371], [0.745, 3.134, 7.793], [2.954, 9.913, 10.549], [5.243, 6.654, 23.082], [9.233, 2.075, 17.102], [5.205, 0.328, 19.36], [8.552, 3.897, 17.774], [5.242, 2.77, 24.556], [6.86, 8.323, 20.423], [3.492, 4.066, 24.186], [1.745, 0.272, 19.421], [1.743, 2.771, 24.558], [6.994, 9.318, 24.183], [10.493, 0.288, 22.797], [6.992, 2.817, 22.601], [3.597, 9.546, 18.94], [5.245, 8.023, 24.554], [5.242, 10.463, 24.608], [5.275, 1.712, 20.861], [3.491, 2.816, 22.601], [1.468, 5.771, 18.849], [3.493, 9.317, 24.183], [5.152, 9.425, 20.85], [6.99, 4.067, 24.186], [0.054, 3.073, 20.549], [1.508, 2.148, 14.573], [1.794, 4.193, 20.128], [3.493, 0.289, 22.794], [3.37, 6.795, 18.942], [8.741, 6.653, 23.084], [10.496, 8.067, 22.597], [8.094, 4.595, 16.046], [10.332, 4.695, 18.256], [10.493, 9.314, 24.185], [1.811, 1.716, 21.029], [3.494, 5.539, 22.797], [4.962, 5.757, 16.988], [5.282, 4.242, 20.734], [1.742, 6.653, 23.081], [8.814, 1.681, 20.913], [6.075, 7.621, 18.698], [4.753, 10.357, 15.065], [8.743, 8.022, 24.555], [8.742, 10.464, 24.613], [7.159, 3.306, 20.543], [5.25, 6.872, 20.961], [9.278, 9.827, 17.392], [10.494, 2.814, 22.604], [8.867, 0.771, 18.87], [0.036, 8.225, 20.535], [3.583, 3.027, 20.414], [1.873, 9.346, 20.821], [5.244, 1.404, 23.083], [3.494, 8.066, 22.599], [1.742, 5.212, 24.609], [5.242, 5.213, 24.61], [5.343, 5.688, 19.197], [1.743, 1.403, 23.085], [8.744, 2.772, 24.558], [8.694, 7.426, 20.81], [7.095, 4.827, 18.917], [8.739, 5.212, 24.612], [6.991, 5.539, 22.796], [1.581, 6.809, 20.823], [6.996, 8.067, 22.598], [1.742, 8.021, 24.553], [6.995, 0.291, 22.796], [1.744, 10.462, 24.611], [3.507, 8.174, 20.488], [10.492, 4.067, 24.188], [3.391, 1.554, 18.998], [8.94, 4.216, 20.6], [10.193, 10.023, 19.855], [8.745, 1.404, 23.087], [10.49, 5.539, 22.798], [0.114, 8.075, 15.923], [1.496, 3.398, 12.213], [0.077, 4.373, 10.744], [4.401, 8.12, 17.13], [5.696, 0.198, 17.416], [9.207, 0.784, 15.296], [7.438, 6.555, 11.642], [6.196, 3.801, 14.953], [2.265, 5.06, 17.082], [1.325, 10.014, 17.527], [1.633, 2.46, 16.815], [7.258, 10.112, 19.58], [7.389, 2.301, 18.818], [3.339, 5.079, 12.422], [0.391, 7.676, 18.516], [9.859, 6.209, 14.957]]}, "structure_after_r2SCAN": {"cell_angstrom": [10.5, 10.5, 30.0], "elements": "O O O O O O Si O O O O O Si Si O O Si O O Si O O Si Si O O O Si O Si Si O O O O O Si O O O Si O O Si Si Si O Si Si Si Si Si O O Si Si O O O O O Si O O Si O O O O O O O Hf O Hf Hf O Hf Hf Hf O Hf O O O O O O O Hf Hf O Hf Hf O O O O Hf O O O Hf O O O O Hf O O O O O Hf O O O Hf Hf Hf O Hf O O O Hf Hf O O O O O O O O O O Hf Hf O O O Hf O O O Pb Pb O Pb Sr Pb O O Sr O O Pb O Pb", "tags": "1101110100001111010000111111010101100110101000101111100111111001100000012111212122221221212121112122112121121112211121111222212211221222212111221111111111111111", "positions_angstrom": [[8.922, 3.752, 11.523], [2.004, 0.703, 12.614], [5.738, 10.232, 6.5], [5.21, 3.506, 16.016], [3.715, 5.016, 10.43], [4.674, 1.796, 10.451], [6.43, 6.566, 7.728], [10.269, 6.706, 11.838], [1.25, 0.537, 7.613], [0.655, 1.933, 5.493], [3.642, 8.702, 6.938], [6.142, 5.999, 9.25], [5.237, 1.905, 11.95], [4.736, 6.253, 10.146], [10.064, 1.362, 9.285], [5.72, 0.464, 12.476], [0.728, 7.141, 8.129], [2.207, 1.809, 9.686], [9.621, 7.134, 5.582], [8.644, 1.46, 8.467], [10.139, 5.967, 7.886], [3.02, 0.403, 5.82], [5.0, 4.618, 17.139], [8.712, 9.881, 11.616], [3.823, 9.428, 13.337], [8.524, 1.012, 11.514], [7.641, 8.896, 11.03], [1.173, 8.882, 17.38], [0.461, 9.756, 5.387], [5.331, 9.922, 13.639], [0.999, 1.764, 8.65], [7.835, 9.587, 15.64], [2.16, 6.698, 7.477], [0.97, 7.445, 9.696], [6.561, 2.835, 11.865], [4.944, 6.432, 7.014], [1.363, 0.512, 5.996], [7.779, 2.434, 9.458], [8.832, 9.67, 13.269], [7.773, 0.113, 8.241], [3.548, 0.864, 9.802], [8.379, 9.39, 6.071], [6.362, 8.665, 13.684], [7.14, 9.61, 7.128], [4.124, 10.233, 6.877], [3.674, 7.267, 7.649], [4.041, 2.484, 12.922], [10.28, 2.947, 6.477], [0.498, 7.994, 11.172], [7.916, 8.749, 14.241], [2.697, 9.783, 12.207], [8.006, 2.499, 11.093], [1.431, 1.851, 19.048], [0.056, 8.493, 7.534], [9.87, 8.713, 6.081], [2.36, 2.208, 13.204], [10.185, 9.393, 11.042], [1.794, 8.441, 12.092], [5.25, 4.089, 18.685], [8.436, 7.242, 14.315], [7.802, 1.71, 15.365], [9.252, 5.818, 6.53], [8.962, 2.128, 7.015], [5.243, 6.64, 11.625], [6.923, 0.466, 15.901], [9.746, 4.379, 5.886], [3.961, 7.389, 9.244], [6.796, 8.162, 7.791], [7.65, 5.815, 6.936], [4.055, 0.388, 8.371], [0.745, 3.134, 7.793], [3.298, 10.065, 10.723], [6.41, 6.731, 23.175], [10.342, 2.134, 17.121], [6.315, 0.394, 19.442], [9.654, 3.963, 17.807], [6.41, 2.847, 24.648], [8.004, 8.394, 20.51], [4.66, 4.143, 24.278], [2.878, 0.301, 19.463], [2.91, 2.848, 24.651], [8.161, 9.394, 24.276], [11.66, 0.365, 22.89], [8.16, 2.894, 22.694], [4.741, 9.567, 19.009], [6.412, 8.1, 24.646], [6.41, 10.54, 24.7], [6.431, 1.777, 20.936], [4.658, 2.893, 22.693], [2.594, 5.837, 18.932], [4.66, 9.394, 24.276], [6.293, 9.482, 20.932], [8.158, 4.144, 24.278], [1.207, 3.094, 20.638], [1.964, 2.188, 14.746], [2.935, 4.238, 20.174], [4.66, 0.366, 22.886], [4.523, 6.811, 19.048], [9.908, 6.73, 23.176], [11.664, 8.144, 22.69], [9.128, 4.678, 16.09], [11.482, 4.674, 18.269], [11.66, 9.391, 24.277], [2.94, 1.772, 21.116], [4.661, 5.616, 22.889], [6.126, 5.786, 17.091], [6.434, 4.309, 20.829], [2.91, 6.73, 23.174], [9.965, 1.746, 20.99], [7.25, 7.664, 18.781], [5.522, 10.693, 15.065], [9.91, 8.099, 24.647], [9.91, 10.54, 24.705], [8.342, 3.39, 20.643], [6.422, 6.938, 21.044], [10.332, 9.851, 17.496], [11.661, 2.891, 22.696], [9.988, 0.815, 18.944], [1.175, 8.285, 20.629], [4.732, 3.076, 20.505], [3.013, 9.398, 20.88], [6.411, 1.48, 23.176], [4.661, 8.143, 22.691], [2.91, 5.289, 24.701], [6.41, 5.29, 24.703], [6.502, 5.725, 19.294], [2.91, 1.48, 23.178], [9.911, 2.849, 24.651], [9.838, 7.498, 20.917], [8.282, 4.908, 19.031], [9.906, 5.29, 24.704], [8.159, 5.616, 22.888], [2.727, 6.864, 20.904], [8.164, 8.144, 22.69], [2.91, 8.098, 24.645], [8.162, 0.368, 22.888], [2.911, 10.539, 24.704], [4.654, 8.225, 20.573], [11.659, 4.144, 24.28], [4.509, 1.591, 19.126], [10.126, 4.285, 20.736], [11.302, 10.073, 19.954], [9.912, 1.481, 23.179], [11.658, 5.616, 22.89], [1.041, 8.072, 16.0], [1.707, 3.473, 12.427], [0.409, 4.508, 10.862], [5.613, 8.143, 17.211], [6.625, 0.446, 17.458], [10.246, 0.791, 15.36], [7.649, 6.685, 11.717], [7.234, 3.861, 14.935], [3.436, 5.12, 17.195], [2.394, 9.954, 17.627], [2.471, 2.742, 16.945], [8.358, 10.186, 19.618], [8.575, 2.399, 18.897], [3.671, 5.155, 12.613], [1.457, 7.68, 18.602], [10.474, 6.422, 14.882]]}, "run_times": ["melt and quench of 2 cells with the learned potential PET-MAD, 64 runs (160 atoms): 2,044 to 4,398 s each on 4 vCPUs (AMD EPYC, Intel Xeon).", "r²SCAN relaxation, 128 runs (160 atoms): 132 to 1,260 s each on 16 vCPUs (AMD EPYC, Intel Xeon).", "HSE06 single point, 4 runs (160 atoms): 402 to 963 s each on 16 vCPUs (AMD EPYC, Intel Xeon)."]}